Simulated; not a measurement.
{"formula": "Re3S4Br", "space_group": "P2_1/c", "property": "surface energy and band edges", "of": {"face": "(0 1 0)", "termination": "S, with S at 0.49 Å and ReBr at 0.80 Å beneath it as cut"}, "method": {"name": "r²SCAN on a slab, with HSE06 for the band edges that are marked so", "program": "dft", "known_error": "In our tests on ten faces, ionisation energies were on average 0.4 eV off in HSE06 and 0.8 in r²SCAN, and up to 1.1 and 1.7 too low (MgO), and seven faces' affinities 0.3 and 0.4 eV off on average, and up to 0.9 and 1.2; the surface energy is untested."}, "notes": ["The band edges are the crystal's own, and leave out the face's states in the gap.", "The cut breaks 3.0 Re–Br (2.63 Å) bonds per nm², for the two new faces together.", "The slab is bare and stoichiometric. A learned potential (PET-OMat) chose its cut and starting positions, from which r²SCAN relaxed it, with its middle held. A reconstruction may have been missed.", "The values leave out spin–orbit coupling.", "The remaining notes are on the crystal's structure and ground state.", "The gap in r²SCAN is typically 20 to 30% too narrow, by our tests."], "structure": {"cell": {"a": 6.411, "b": 11.577, "c": 11.274, "beta": 113.61}, "sites": [["Re", "4e", 0.0328, 0.064, 0.1555], ["Re", "4e", 0.0346, 0.1445, 0.9425], ["Re", "4e", 0.3065, 0.5225, 0.5617], ["S", "4e", 0.2234, 0.7121, 0.4685], ["S", "4e", 0.2745, 0.0582, 0.8479], ["S", "4e", 0.2838, 0.5948, 0.7542], ["S", "4e", 0.347, 0.1694, 0.1489], ["Br", "4e", 0.0975, 0.1416, 0.3859]], "relaxed_in": "r²SCAN", "starting_structure": "a calculated one from the Materials Project", "slab": {"atoms": 64, "thickness_A": 23.2, "surface_cell": {"a": 6.41, "b": 10.5, "gamma": 79.6}}}, "values": {"surface_energy_J_per_m2": 0.29, "ionisation_energy_eV": 6.2, "electron_affinity_eV": 4.29, "ionisation_energy_hse06_eV": 6.57, "electron_affinity_hse06_eV": 4.07, "gap_at_face_eV": 1.53, "empty_surface_states_below_conduction_bottom_eV": 0.38, "tensile_surface_stress_averaged_over_directions_N_per_m": 0.1, "outer_atoms_move_out_from_slab_middle_A": {"S": 0.02}}, "ground_state": {"method": "r²SCAN", "program": "dft", "energy_above_hull_meV_per_atom": 0, "magnetic_order": "none"}, "run_times": {"this_property": ["The learned potential PET-OMat, first guess at the structure, which DFT may not use (32 atoms): 9 s on 4 vCPUs (AMD EPYC).", "The learned potential PET-OMat, screening and relaxations of candidate slabs, 4 runs: from 2.0 min (at most 128 atoms, 1 face) to 11 min (at most 200 atoms, 1 face) on 16 vCPUs (AMD EPYC), summing to 25 min.", "r²SCAN relaxation in a fixed cell, 10 runs (cell with vacuum): from 14 s (32 atoms, 6 k-points, 5 steps) to 2.4 min (96 atoms, 8 k-points, 5 steps) on 16 vCPUs, summing to 9.9 min.", "r²SCAN single point, 15 runs: from 14 s (32 atoms, 32 k-points) to 2.2 min (96 atoms, 10 k-points, cell with vacuum) on 16 vCPUs (Intel Xeon), summing to 12 min.", "r²SCAN single point, 4 runs (32 atoms, cell with vacuum): from 38 s (4 k-points) to 1.7 min (8 k-points) on 4 vCPUs (Intel Xeon), summing to 4.3 min.", "r²SCAN single point with band energies, 5 runs (cell with vacuum): from 76 s (64 atoms, 8 k-points, bands at 14 k-points) to 3.5 min (96 atoms, 10 k-points, bands at 17 k-points) on 16 vCPUs (Intel Xeon), summing to 12 min.", "r²SCAN single point with band energies, 2 runs (32 atoms, 12 k-points, bands at 1 k-point): 24 s each on 4 vCPUs (Intel Xeon).", "HSE06 single point with band energies (32 atoms, 12 k-points, bands at 2 k-points): 56 s on 32 vCPUs (Intel Xeon).", "HSE06 single point, 5 runs (cell with vacuum): from 42 s (32 atoms, 4 k-points) to 8.7 min (64 atoms, 6 k-points) on 16 vCPUs (Intel Xeon), summing to 20 min.", "Together these used 22 vCPU-hours.", "These runs were for 5 cuts of its faces together."]}}